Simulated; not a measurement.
{"formula": "BaGeTeO6", "space_group": "P-6c2", "property": "elastic stiffness", "method": {"name": "r²SCAN, from the stresses under strains of about 1% with the atoms relaxed, at 0 K", "program": "dft", "known_error": "In our tests of r²SCAN on semiconductors and insulators without moments, the bulk modulus was typically 6% from the measured one (167 crystals), and the shear modulus 4%, mostly too high (57)."}, "notes": ["The constants are the independent ones, in Voigt's notation, with x along a and y in the plane of a and b.", "The first three moduli are a polycrystal's, as Hill's means of Reuss's and Voigt's bounds, and they give the sound speeds and the Debye temperature. The hydrostatic bulk modulus is a single crystal's, in the limit of zero pressure. The minimum conductivity is Cahill's estimate of what vibrations alone would carry in the same solid fully disordered, at high temperature, and isn't the crystal's.", "An elastically stable crystal can still have unstable vibrations.", "The values leave out spin–orbit coupling.", "The remaining notes are on the crystal's structure and ground state.", "The gap in r²SCAN is typically 20 to 30% too narrow, by our tests."], "structure": {"cell": {"a": 5.109, "c": 11.669}, "sites": [["Ba", "2b", 0, 0, 0.25], ["Ge", "2c", "1/3", "2/3", 0], ["Te", "2e", "2/3", "1/3", 0], ["O", "12l", 0.0039, 0.3885, 0.093]], "relaxed_in": "r²SCAN", "starting_structure": "a calculated one from the Open Quantum Materials Database"}, "values": {"bulk_modulus_GPa": 106, "shear_modulus_GPa": 47.6, "young_modulus_GPa": 124, "poisson_ratio": 0.3, "elastically_stable": true, "elastic_constants_GPa": {"C11": 226, "C12": 109, "C13": 52.8, "C33": 131, "C44": 33.9}, "density_g_per_cm3": 5.46, "hydrostatic_bulk_modulus_GPa": 99.3, "bulk_modulus_bounds_GPa": [99.3, 112], "shear_modulus_bounds_GPa": [45.3, 49.9], "universal_anisotropy_index": 0.65, "bulk_over_shear_modulus": 2.22, "young_moduli_along_x_y_z_GPa": [168, 168, 114], "linear_compressibilities_along_x_y_z_per_TPa": [2.04, 2.04, 5.99], "longitudinal_sound_speed_km_per_s": 5.57, "transverse_sound_speed_km_per_s": 2.95, "mean_sound_speed_km_per_s": 3.3, "debye_temperature_K": 401, "minimum_lattice_thermal_conductivity_W_per_m_K": 1.1}, "ground_state": {"method": "r²SCAN", "program": "dft", "energy_above_hull_meV_per_atom": 0, "magnetic_order": "none"}, "run_times": {"this_property": ["r²SCAN relaxation in a fixed cell for the elastic constants, 5 runs (18 atoms, 108 k-points): from 8 s (1 step) to 33 s (5 steps) on 16 vCPUs, summing to 99 s."]}}